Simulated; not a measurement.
{"formula": "Sr5V3O13", "space_group": "P6_3/m", "property": "infrared spectrum", "method": {"name": "r²SCAN, from the harmonic vibrations at Γ and the Born charges, with those charges from Berry phases, and with the electronic permittivity in HSE06", "program": "dft", "known_error": "In our tests of r²SCAN on 200 measured infrared and Raman lines of 41 crystals, half of the frequencies were within 1.6% and nine in ten within 7%, soft ones worst, but no intensity was compared with a measurement; none of those tests was on a magnet."}, "notes": ["In our tests HSE06's electronic permittivity was 5% below the measured one in MnO, and 7 to 25% below PBEsol+U's in four oxides.", "By symmetry, the optical modes are 12Ag + 8E1g + 13E2g, seen in Raman spectra alone; 8Au + 12E1u, seen in infrared spectra alone; and 9Bg + 12Bu + 8E2u, seen in neither.", "Only a few kinds of bond are examined in naming a mode's motion, so it may also stretch others.", "The lines are at their harmonic, transverse frequencies. Stability away from Γ wasn't calculated. Intensities are areas, averaged over directions and for a mole of the formula as it's written. A relative one has the largest as 100, and is null where symmetry forbids the line. Brackets give the direction of the field that is absorbed. Only the main shares of the kinetic energy are given.", "The remaining notes are on the crystal's structure and ground state.", "Where the moments lie on non-metals, the gap in r²SCAN can be far narrower than a hybrid functional's.", "r²SCAN can choose the wrong magnetic order, or give one to a crystal that really has none."], "values": {"infrared_active_lines": 20, "strongest_line_cm-1": 799, "its_intensity_km_per_mol": 5520, "total_intensity_km_per_mol": 12550, "highest_polar_longitudinal_frequency_cm-1": 916, "lines": [{"frequency_cm-1": 30, "symmetry": "E1g", "relative_intensity": null, "raman_active": true, "kinetic_energy": "Sr 47%, O 46%"}, {"frequency_cm-1": 51, "symmetry": "Bg", "relative_intensity": null, "raman_active": false, "kinetic_energy": "O 73%, Sr 26%"}, {"frequency_cm-1": 66, "symmetry": "E2g", "relative_intensity": null, "raman_active": true, "kinetic_energy": "Sr 71%, O 26%"}, {"frequency_cm-1": 68, "symmetry": "E1u (⊥ c)", "relative_intensity": 1, "raman_active": false, "kinetic_energy": "Sr 62%, O 30%"}, {"frequency_cm-1": 77, "symmetry": "Au (∥ c)", "relative_intensity": 0, "raman_active": false, "kinetic_energy": "O 92%", "motion": "turns VO₄ groups"}, {"frequency_cm-1": 82, "symmetry": "E2u", "relative_intensity": null, "raman_active": false, "kinetic_energy": "Sr 72%, O 27%"}, {"frequency_cm-1": 86, "symmetry": "E1g", "relative_intensity": null, "raman_active": true, "kinetic_energy": "Sr 72%, O 17%"}, {"frequency_cm-1": 90, "symmetry": "E2g", "relative_intensity": null, "raman_active": true, "kinetic_energy": "Sr 68%, O 17%, V 15%"}, {"frequency_cm-1": 100, "symmetry": "E2u", "relative_intensity": null, "raman_active": false, "kinetic_energy": "Sr 71%"}, {"frequency_cm-1": 104, "symmetry": "Ag", "relative_intensity": null, "raman_active": true, "kinetic_energy": "Sr 68%, O 17%"}, {"frequency_cm-1": 111, "symmetry": "Bu", "relative_intensity": null, "raman_active": false, "kinetic_energy": "Sr 52%, O 27%, V 22%"}, {"frequency_cm-1": 112, "symmetry": "Bg", "relative_intensity": null, "raman_active": false, "kinetic_energy": "Sr 66%, O 25%"}, {"frequency_cm-1": 121, "symmetry": "Au (∥ c)", "relative_intensity": 0, "raman_active": false, "kinetic_energy": "Sr 85%"}, {"frequency_cm-1": 122, "symmetry": "Bg", "relative_intensity": null, "raman_active": false, "kinetic_energy": "Sr 56%, O 44%"}, {"frequency_cm-1": 125, "symmetry": "E2g", "relative_intensity": null, "raman_active": true, "kinetic_energy": "Sr 41%, O 40%, V 20%", "motion": "shifts VO₄ groups"}, {"frequency_cm-1": 126, "symmetry": "Ag", "relative_intensity": null, "raman_active": true, "kinetic_energy": "O 39%, Sr 39%, V 22%"}, {"frequency_cm-1": 134, "symmetry": "Bu", "relative_intensity": null, "raman_active": false, "kinetic_energy": "Sr 71%"}, {"frequency_cm-1": 135, "symmetry": "E1u (⊥ c)", "relative_intensity": 8, "raman_active": false, "kinetic_energy": "Sr 62%, O 25%"}, {"frequency_cm-1": 140, "symmetry": "E1g", "relative_intensity": null, "raman_active": true, "kinetic_energy": "O 56%, Sr 43%"}, {"frequency_cm-1": 141, "symmetry": "Bu", "relative_intensity": null, "raman_active": false, "kinetic_energy": "Sr 59%, O 33%"}, {"frequency_cm-1": 143, "symmetry": "Au (∥ c)", "relative_intensity": 0, "raman_active": false, "kinetic_energy": "O 98%"}, {"frequency_cm-1": 147, "symmetry": "E1u (⊥ c)", "relative_intensity": 11, "raman_active": false, "kinetic_energy": "Sr 72%, O 19%"}, {"frequency_cm-1": 154, "symmetry": "Ag", "relative_intensity": null, "raman_active": true, "kinetic_energy": "Sr 44%, O 31%, V 25%"}, {"frequency_cm-1": 156, "symmetry": "E2g", "relative_intensity": null, "raman_active": true, "kinetic_energy": "Sr 53%, O 28%, V 19%"}, {"frequency_cm-1": 161, "symmetry": "E2u", "relative_intensity": null, "raman_active": false, "kinetic_energy": "O 66%, Sr 29%", "motion": "turns VO₄ groups"}, {"frequency_cm-1": 163, "symmetry": "Ag", "relative_intensity": null, "raman_active": true, "kinetic_energy": "Sr 83%"}, {"frequency_cm-1": 172, "symmetry": "E1g", "relative_intensity": null, "raman_active": true, "kinetic_energy": "O 48%, Sr 26%, V 26%"}, {"frequency_cm-1": 175, "symmetry": "E2g", "relative_intensity": null, "raman_active": true, "kinetic_energy": "O 50%, Sr 36%"}, {"frequency_cm-1": 176, "symmetry": "E2u", "relative_intensity": null, "raman_active": false, "kinetic_energy": "O 60%, V 24%, Sr 16%"}, {"frequency_cm-1": 178, "symmetry": "Bu", "relative_intensity": null, "raman_active": false, "kinetic_energy": "O 75%"}, {"frequency_cm-1": 178, "symmetry": "Bg", "relative_intensity": null, "raman_active": false, "kinetic_energy": "O 66%, V 19%, Sr 15%"}, {"frequency_cm-1": 183, "symmetry": "E1u (⊥ c)", "relative_intensity": 4, "raman_active": false, "kinetic_energy": "O 51%, V 30%, Sr 18%", "motion": "shifts VO₄ groups"}, {"frequency_cm-1": 190, "symmetry": "Au (∥ c)", "relative_intensity": 11, "raman_active": false, "kinetic_energy": "Sr 42%, O 34%, V 25%"}, {"frequency_cm-1": 197, "symmetry": "Bu", "relative_intensity": null, "raman_active": false, "kinetic_energy": "O 38%, V 36%, Sr 26%", "motion": "shifts VO₄ groups"}, {"frequency_cm-1": 200, "symmetry": "Ag", "relative_intensity": null, "raman_active": true, "kinetic_energy": "Sr 60%, O 25%, V 15%"}, {"frequency_cm-1": 200, "symmetry": "Bg", "relative_intensity": null, "raman_active": false, "kinetic_energy": "O 54%, V 28%, Sr 19%"}, {"frequency_cm-1": 201, "symmetry": "Bu", "relative_intensity": null, "raman_active": false, "kinetic_energy": "Sr 75%, O 22%"}, {"frequency_cm-1": 205, "symmetry": "E2g", "relative_intensity": null, "raman_active": true, "kinetic_energy": "O 61%, V 20%, Sr 19%"}, {"frequency_cm-1": 207, "symmetry": "Ag", "relative_intensity": null, "raman_active": true, "kinetic_energy": "O 93%", "motion": "turns VO₄ groups"}, {"frequency_cm-1": 221, "symmetry": "E1u (⊥ c)", "relative_intensity": 3, "raman_active": false, "kinetic_energy": "O 71%, Sr 22%", "motion": "turns VO₄ groups"}, {"frequency_cm-1": 240, "symmetry": "Bg", "relative_intensity": null, "raman_active": false, "kinetic_energy": "O 83%, Sr 17%", "motion": "turns VO₄ groups"}, {"frequency_cm-1": 241, "symmetry": "E2u", "relative_intensity": null, "raman_active": false, "kinetic_energy": "O 83%", "motion": "turns VO₄ groups"}, {"frequency_cm-1": 247, "symmetry": "E1g", "relative_intensity": null, "raman_active": true, "kinetic_energy": "O 83%", "motion": "turns VO₄ groups"}, {"frequency_cm-1": 249, "symmetry": "Au (∥ c)", "relative_intensity": 1, "raman_active": false, "kinetic_energy": "O 89%", "motion": "turns VO₄ groups"}, {"frequency_cm-1": 302, "symmetry": "E2g", "relative_intensity": null, "raman_active": true, "kinetic_energy": "O 90%"}, {"frequency_cm-1": 304, "symmetry": "E1u (⊥ c)", "relative_intensity": 8, "raman_active": false, "kinetic_energy": "O 91%"}, {"frequency_cm-1": 337, "symmetry": "Bg", "relative_intensity": null, "raman_active": false, "kinetic_energy": "O 99%", "motion": "bends VO₄ groups"}, {"frequency_cm-1": 342, "symmetry": "E2u", "relative_intensity": null, "raman_active": false, "kinetic_energy": "O 98%", "motion": "bends VO₄ groups"}, {"frequency_cm-1": 345, "symmetry": "E1g", "relative_intensity": null, "raman_active": true, "kinetic_energy": "O 98%", "motion": "bends VO₄ groups"}, {"frequency_cm-1": 345, "symmetry": "Ag", "relative_intensity": null, "raman_active": true, "kinetic_energy": "O 86%", "motion": "bends VO₄ groups"}, {"frequency_cm-1": 355, "symmetry": "E1u (⊥ c)", "relative_intensity": 0, "raman_active": false, "kinetic_energy": "O 88%", "motion": "bends VO₄ groups"}, {"frequency_cm-1": 361, "symmetry": "E2g", "relative_intensity": null, "raman_active": true, "kinetic_energy": "O 97%", "motion": "bends VO₄ groups"}, {"frequency_cm-1": 362, "symmetry": "Bu", "relative_intensity": null, "raman_active": false, "kinetic_energy": "O 80%, V 19%", "motion": "bends VO₄ groups"}, {"frequency_cm-1": 363, "symmetry": "Au (∥ c)", "relative_intensity": 2, "raman_active": false, "kinetic_energy": "O 81%, V 18%", "motion": "bends VO₄ groups"}, {"frequency_cm-1": 364, "symmetry": "E2u", "relative_intensity": null, "raman_active": false, "kinetic_energy": "O 84%, V 16%", "motion": "bends VO₄ groups"}, {"frequency_cm-1": 387, "symmetry": "E1u (⊥ c)", "relative_intensity": 0, "raman_active": false, "kinetic_energy": "O 87%", "motion": "bends VO₄ groups"}, {"frequency_cm-1": 388, "symmetry": "E2g", "relative_intensity": null, "raman_active": true, "kinetic_energy": "O 75%, V 23%", "motion": "bends VO₄ groups"}, {"frequency_cm-1": 390, "symmetry": "E1g", "relative_intensity": null, "raman_active": true, "kinetic_energy": "O 86%", "motion": "bends VO₄ groups"}, {"frequency_cm-1": 394, "symmetry": "Au (∥ c)", "relative_intensity": 2, "raman_active": false, "kinetic_energy": "O 99%", "motion": "bends VO₄ groups"}, {"frequency_cm-1": 396, "symmetry": "Ag", "relative_intensity": null, "raman_active": true, "kinetic_energy": "O 85%", "motion": "bends VO₄ groups"}, {"frequency_cm-1": 404, "symmetry": "E1u (⊥ c)", "relative_intensity": 4, "raman_active": false, "kinetic_energy": "O 81%, V 19%", "motion": "bends VO₄ groups"}, {"frequency_cm-1": 405, "symmetry": "Bg", "relative_intensity": null, "raman_active": false, "kinetic_energy": "O 90%", "motion": "bends VO₄ groups"}, {"frequency_cm-1": 406, "symmetry": "Bu", "relative_intensity": null, "raman_active": false, "kinetic_energy": "O 93%", "motion": "bends VO₄ groups"}, {"frequency_cm-1": 429, "symmetry": "Bu", "relative_intensity": null, "raman_active": false, "kinetic_energy": "O 81%, V 18%", "motion": "bends VO₄ groups"}, {"frequency_cm-1": 430, "symmetry": "Ag", "relative_intensity": null, "raman_active": true, "kinetic_energy": "O 84%, V 15%", "motion": "bends VO₄ groups"}, {"frequency_cm-1": 433, "symmetry": "E2g", "relative_intensity": null, "raman_active": true, "kinetic_energy": "O 86%", "motion": "bends VO₄ groups"}, {"frequency_cm-1": 799, "symmetry": "E1u (⊥ c)", "relative_intensity": 100, "raman_active": false, "kinetic_energy": "O 65%, V 35%", "motion": "stretches V–O antisymmetrically"}, {"frequency_cm-1": 808, "symmetry": "E2g", "relative_intensity": null, "raman_active": true, "kinetic_energy": "O 66%, V 33%", "motion": "stretches V–O antisymmetrically"}, {"frequency_cm-1": 820, "symmetry": "Bu", "relative_intensity": null, "raman_active": false, "kinetic_energy": "O 74%, V 26%", "motion": "stretches V–O antisymmetrically"}, {"frequency_cm-1": 821, "symmetry": "Au (∥ c)", "relative_intensity": 56, "raman_active": false, "kinetic_energy": "O 67%, V 33%", "motion": "stretches V–O antisymmetrically"}, {"frequency_cm-1": 826, "symmetry": "Ag", "relative_intensity": null, "raman_active": true, "kinetic_energy": "O 72%, V 28%", "motion": "stretches V–O antisymmetrically"}, {"frequency_cm-1": 829, "symmetry": "E2g", "relative_intensity": null, "raman_active": true, "kinetic_energy": "O 71%, V 29%", "motion": "stretches V–O antisymmetrically"}, {"frequency_cm-1": 831, "symmetry": "E1g", "relative_intensity": null, "raman_active": true, "kinetic_energy": "O 66%, V 34%", "motion": "stretches V–O antisymmetrically"}, {"frequency_cm-1": 839, "symmetry": "E2u", "relative_intensity": null, "raman_active": false, "kinetic_energy": "O 67%, V 32%", "motion": "stretches V–O antisymmetrically"}, {"frequency_cm-1": 847, "symmetry": "Ag", "relative_intensity": null, "raman_active": true, "kinetic_energy": "O 73%, V 27%", "motion": "stretches V–O antisymmetrically"}, {"frequency_cm-1": 857, "symmetry": "E1u (⊥ c)", "relative_intensity": 4, "raman_active": false, "kinetic_energy": "O 90%", "motion": "stretches V–O"}, {"frequency_cm-1": 860, "symmetry": "Bg", "relative_intensity": null, "raman_active": false, "kinetic_energy": "O 67%, V 33%", "motion": "stretches V–O antisymmetrically"}, {"frequency_cm-1": 870, "symmetry": "Bu", "relative_intensity": null, "raman_active": false, "kinetic_energy": "O 93%", "motion": "stretches V–O"}, {"frequency_cm-1": 872, "symmetry": "E2g", "relative_intensity": null, "raman_active": true, "kinetic_energy": "O 93%", "motion": "stretches V–O"}, {"frequency_cm-1": 874, "symmetry": "Ag", "relative_intensity": null, "raman_active": true, "kinetic_energy": "O 88%", "motion": "stretches V–O"}, {"frequency_cm-1": 880, "symmetry": "E1u (⊥ c)", "relative_intensity": 9, "raman_active": false, "kinetic_energy": "O 76%, V 24%", "motion": "stretches V–O"}, {"frequency_cm-1": 903, "symmetry": "Bu", "relative_intensity": null, "raman_active": false, "kinetic_energy": "O 67%, V 33%", "motion": "stretches V–O antisymmetrically"}]}, "structure": {"cell": {"a": 10.072, "c": 7.426}, "sites": [["Sr", "4f", "1/3", "2/3", 0.0014], ["Sr", "6h", 0.0097, 0.2561, 0.25], ["V", "6h", 0.3996, 0.3665, 0.25], ["O", "2a", 0, 0, 0.25], ["O", "6h", 0.1625, 0.6787, 0.25], ["O", "6h", 0.5327, 0.1292, 0.25], ["O", "12i", 0.094, 0.3433, 0.5669]], "relaxed_in": "r²SCAN", "starting_structure": "a calculated one from the Alexandria database"}, "ground_state": {"method": "r²SCAN", "program": "dft", "energy_above_hull_meV_per_atom": 20, "magnetic_order": "antiferromagnetic"}, "notes_on_the_results": {"notes": ["The Born charges, as means over directions and each element's atoms, are 2.59 for Sr, 3.30 for V and −1.76 for O. A line's dipole needn't follow from the mean Born charges, since their principal values run from −3.53 to −0.65 for O."]}, "run_times": {"this_property": ["r²SCAN finite-difference Γ-point phonons with their ground state (42 atoms, 36 k-points, spin-polarised): 90 min on 16 vCPUs (AMD EPYC).", "r²SCAN single point with Berry-phase polarisation, 28 runs (42 atoms, 36 k-points, spin-polarised): 4.0 to 13 min each on 16 vCPUs, summing to 2.8 h.", "HSE06 single point (42 atoms, 12 k-points, spin-polarised): 2.6 min on 16 vCPUs (AMD EPYC).", "HSE06 DFPT permittivity and Born charges with their ground state (42 atoms, 12 k-points, spin-polarised): 26 min on 32 vCPUs (AMD EPYC).", "Together these used 83 vCPU-hours."]}}